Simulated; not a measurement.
{"formula": "Ni2RhIr", "space_group": "Pmm2", "property": "Mössbauer parameters", "of": {"nucleus": "193Ir"}, "method": {"name": "r²SCAN", "program": "dft", "known_error": "These runs use the DFT code's usual PAW data, as the ground state did."}, "notes": ["The hyperfine field rests on the calculated magnetic order, leaves out its orbital and dipolar parts, which can be as large, and isn't given as a value. It has hardly been tested at this nucleus, and may be several times off.", "Spin–orbit coupling is left out, which can move the gradients at and beside Ir. In our tests it moved some heavy elements' by next to nothing, and Bi's in Bi₂Se₃ by over half.", "The gradients are those of the magnetic state, whose order, uneven filling of the orbitals or slight distortion can give a site a gradient or an asymmetry that the structure's symmetry forbids.", "The remaining notes are on the crystal's structure and ground state.", "r²SCAN can give a metal moments that are too large, or that the real one lacks, and can choose the wrong order."], "structure": {"cell": {"a": 2.645, "b": 3.669, "c": 5.118}, "sites": [["Ni", "1a", 0, 0, 0], ["Ni", "1d", 0.5, 0.5, 0.2398], ["Rh", "1a", 0, 0, 0.4914], ["Ir", "1d", 0.5, 0.5, 0.7534]], "relaxed_in": "r²SCAN", "starting_structure": "a calculated one from the Alexandria database"}, "values": {"sites": {"Ir": {"isomer_shift_mm_per_s": 0.85, "quadrupole_splitting_mm_per_s": 1.0, "Vzz_1e21_V_per_m2": 6.03, "asymmetry": 0.66, "Vzz_axis": "along b", "contact_hyperfine_field_T": null}}}, "ground_state": {"method": "r²SCAN", "program": "dft", "energy_above_hull_meV_per_atom": 52, "magnetic_order": "antiferromagnetic"}, "notes_on_the_results": {"notes": ["The parameters are for atoms at rest. Velocities are for the γ ray of 73 keV. The splitting has the sign of eQVzz, for the ground level's tabulated quadrupole moment Q of +751 mb (Stone, IAEA, INDC(NDS)-0833, 2021).", "At Ir the calculation gives a contact hyperfine field of size 5.1 T.", "By Löwdin's projections in the DFT code, Ir's d orbitals hold 7.93 electrons, and dxy + dx²−y² − (dxz + dyz)/2 − dz² is +0.01, with z along the axis of Vzz. These counts move charge from anions to cations, so they compare only between sites with like neighbours, and to about 0.03 electron. A positive imbalance makes Vzz more positive, but uneven p orbitals, which aren't counted, often outweigh it.", "The isomer shift is against Ir metal, from the density at the nucleus by a straight line that is fitted to the measured shifts of 7 sites. So few sites make the known error itself unsure, and five of them are complex ions, which we calculated in salts of our own choice."]}, "run_times": {"this_property": ["r²SCAN single point with electric field gradients (8 atoms, 3,960 k-points, spin-polarised): 1.8 min on 16 vCPUs (Intel Xeon).", "r²SCAN single point with electric field gradients on a coarser k-mesh as a check (8 atoms, 1,900 k-points, spin-polarised): 79 s on 16 vCPUs (Intel Xeon).", "r²SCAN single point (8 atoms, 2,128 k-points, spin-polarised): 8.0 min on 16 vCPUs (Intel Xeon).", "Together these used 3.0 vCPU-hours."]}}